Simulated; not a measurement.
{"formula": "Sr5P4", "space_group": "Cmce", "property": "electric field gradients and quadrupole couplings", "method": {"name": "r²SCAN+rVV10", "program": "dft", "known_error": "In our tests on 74 crystals, 83 quadrupole couplings of various elements lay typically 10% from the measured ones, and within 25% four times in five, though small ones can be far off."}, "notes": ["The gradients are for atoms at rest. Vzz is the tensor's principal value of largest size. A coupling is the size of eQVzz/h, for the isotope's tabulated quadrupole moment Q (Stone, IAEA, INDC(NDS)-0833, 2021). A site's number counts its element's sites in the structure's order."], "caution": "The crystal's structure or ground state is in some doubt; see the notes after the results.", "structure": {"cell": {"a": 15.729, "b": 7.918, "c": 7.963}, "sites": [["Sr", "4a", 0, 0, 0], ["Sr", "16g", 0.147, 0.1686, 0.3365], ["P", "8d", 0.1963, 0, 0], ["P", "8f", 0, 0.103, 0.6025]], "relaxed_in": "r²SCAN+rVV10", "starting_structure": "a guess, made by putting other elements into another crystal's structure, and relaxing or resizing it with learned potentials"}, "values": {"sites": {"Sr1": {"Vzz_1e21_V_per_m2": -7.37, "asymmetry": 0.09, "Vzz_axis": "along a (towards a neighbouring P)", "isotope": "87Sr", "quadrupole_coupling_size_MHz": 54.4, "highest_NQR_line_MHz": 9.05}, "Sr2": {"Vzz_1e21_V_per_m2": -7.96, "asymmetry": 0.19, "Vzz_axis": "at 20° to its shortest bond (to P)", "isotope": "87Sr", "quadrupole_coupling_size_MHz": 58.7, "highest_NQR_line_MHz": 9.76}, "P1": {"Vzz_1e21_V_per_m2": -0.49, "asymmetry": 0.35}, "P2": {"Vzz_1e21_V_per_m2": 12.2, "asymmetry": 0.03}}}, "ground_state": {"method": "r²SCAN+rVV10", "program": "dft", "energy_above_hull_meV_per_atom": 0, "magnetic_order": "none"}, "notes_on_the_results": {"notes": ["The remaining notes are on the crystal's structure and ground state.", "At its size, the gap in r²SCAN+rVV10 is typically 20 to 40% too narrow, by our tests, and can be under half the real one."]}, "run_times": {"this_property": ["r²SCAN+rVV10 single point with electric field gradients (18 atoms, 90 k-points): 10 s on 16 vCPUs (AMD EPYC)."]}}